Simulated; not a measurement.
{"property": "core-level binding energies and their shifts (XPS)", "surface": "Ir(111), with a quarter layer of O in fcc hollows (2×2)", "species": "Al(NMe2)3 (tris(dimethylamido)aluminium), adsorbed whole. Its Al is bonded to 1 O of the surface; 3 of its H are each bonded to 1 Ir of the surface.", "structure_from": "r²SCAN+rVV10 in our DFT code relaxed it, after a search with a learned potential. It's the lowest structure found in which the adsorbate stays whole, and its reactions, which may lead lower, weren't searched for. In that functional it lies at -3.55 eV from the clean slab and the free adsorbate.", "series": ["Core levels after adsorption of compounds of Al on Ir(111), with a quarter layer of O in fcc hollows (2×2), changing the ligands"], "slab": "The slab was cut from the bulk crystal, with 4 atomic layers. The lowest 2 are held at the bulk's places. Here its cell has 64 Ir, 4 O, Al, 6 C, 3 N and 18 H in all, on 1.02 nm², which makes 0.98 of the added species per nm².", "definition": "A binding energy is the energy that takes one electron out of that atom's core shell, with the other electrons relaxed and the nuclei held, as in the main line of an X-ray photoelectron spectrum (XPS). It counts from the Fermi level. For a shift from a gas, the clean face's work function is added. A shift is this line less the other, so that a positive one is a higher binding energy. Its initial-state part is the change in the depth of the shell's Kohn–Sham level without a hole, and its final-state part is the rest, which is negative where the hole is better screened. Satellites, multiplets and vibrations are left out.", "method": "Plane-wave PAW DFT in VASP 6.6.1, in r²SCAN, RPBE and PBEsol, all on that one structure, with a cutoff of 450 eV, real-space projectors, Gaussian smearing of 0.15 eV, a shifted 3×3 mesh, and the Coulomb kernel cut off across the vacuum. The PAW files are Ir, O, Al_GW, C, N_GW and H. Each energy is the difference of two self-consistent total energies, with and without the hole (ΔSCF). The hole is spherical and has no spin, and the rest of the core is frozen. The runs have no spin. The electron goes to the Fermi level. Our own classical correction, for a charge and its mirror image with the calculated dipole, takes out the repulsion of the hole's periodic images. Charges are Bader's, from critic2, and count the hole's own. They're only a rough guide to a shift, since a hole makes its atom's basin swell, and the border between two atoms of one element moves easily. So a species' gain of Bader electrons overstates what the hole draws from the slab, most of all where its atom is bonded to the surface. A bond here is a distance within about 0.4 Å of the sum of two covalent radii.", "scale": "The calculation gives only differences, so each functional is made to match one measured line of each element, which no shift depends on: Al 2p3/2 at 72.7 eV from the Fermi level in aluminium (as given by Preobrajenski et al., 2021); N 1s at 405.52 eV in NH3 gas (as given by Jana and Herbert, 2023); C 1s at 290.84 eV in CH4 gas (as given by Wang and Chong, 2025); O 1s at 539.9 eV in H2O gas (as given by Ozaki et al., 2016); Ir 4f7/2 at 60.8 eV from the Fermi level in iridium (as given by the X-Ray Data Booklet).", "known_errors": "Our lab check was on faces of metals, clean and with atoms or small molecules. r²SCAN missed 19 measured shifts of the substrate's own top atoms by 0.07 eV on average, or 20% of their mean size (RPBE by 0.06 eV and PBEsol by 0.06 eV), and by 0.1 at most, and had the right sign in 15 of the 15 of 0.2 eV or more. It missed 34 binding energies by 0.20 eV on average, or 0.05% (RPBE by 0.26 eV and PBEsol by 0.27 eV), and by 0.7 at most. In a change of those from one species or surface to another it missed by 0.29 eV, or 23% of the changes' mean size. That met our own marks. It had no case like this one, with such a species on this sort of substrate, so these values' errors may be larger. The scale of Al is set in a metallic crystal, and carries over to other materials less well. On such scales r²SCAN's binding energies of gases were off from measurements by -0.1 to +0.1 eV for Sn, -1.2 to -0.3 eV for Ti, -1.1 to -0.3 eV for Cr, +0.3 to +0.4 eV for Fe and +0.2 to +0.9 eV for Co (at most 0.3%), and no other element was tested. A distance between such a line and another element's has that error too, and shifts between like compounds should be surer. On the molecules by which we chose the PAW files, r²SCAN's shifts differed on average from those of all-electron PySCF, whose whole core relaxes, by 0.15 eV for Al (6%; 6 molecules; 0.09 eV in the final-state part alone), 0.04 eV for N (1%; 8 molecules; 0.02 eV in the final-state part alone), 0.05 eV for C (1%; 10 molecules; 0.03 eV in the final-state part alone) and 0.03 eV for O (2%; 8 molecules; 0.05 eV in the final-state part alone). No all-electron calculation has tested the frozen core of Ir. In tests on Al, Cu or Ru, a line moved by 0.02 eV on average and 0.07 at most with the holes twice as far apart, at the same coverage (6 holes, in PBEsol); by 0.01 eV on average and 0.02 at most with a finer k-mesh (6 holes, in PBEsol); by 0.04 eV on average and 0.14 at most with a cutoff of 600 eV and exact projectors (6 holes, in r²SCAN). At the top of a tall species the holes' distance moved one by 0.11 eV. No thicker slab of a metal was tested. No shift of a surface species from a free molecule was checked against measurements, and such a one also has the error of the face's vacuum level. The lines are for this coverage, and include the field of the species in the other cells. In three PBEsol tests outside metals, a quarter of the coverage moved a line by 0.14 to 0.37 eV, or 14 to 27% of the species' change to the vacuum level. A line also depends on its structure: bonds 0.02 Å shorter moved one molecule's Hf 4f by 0.22 eV.", "substrate": {"about": "Its own lines are of a hole in a supercell of 64 atoms of the bulk crystal, at the slab's calculated lattice. The scales' crystals have lattices of their own, so even a pure metal's line can differ a little from the one that sets its scale.", "binding_energy_eV": {"Ir 4f7/2": {"r²SCAN": 60.81, "RPBE": 60.81, "PBEsol": 60.81}}, "clean_face's_work_function_eV": {"r²SCAN": 5.71, "RPBE": 5.47, "PBEsol": 5.73}, "work_function_with_the_species_in_r²SCAN_eV": 4.01}, "lines": [{"line": "Al 2p3/2", "atom": "Al1", "which_is": "Al in Al(NMe2)3, bonded to 3 N, and to O of the surface", "atoms_like_it_with_itself": 1, "bond_lengths_ang": {"N": [1.85, 1.85, 1.85], "surface O": [1.79]}, "height_over_the_clean_face's_outermost_heavy_atom_ang": 1.9, "binding_energy_eV": {"r²SCAN": 73.17, "RPBE": 73.25, "PBEsol": 73.12}, "shifts": [{"from": "free Al(NMe2)3's Al bonded to 3 N", "eV": {"r²SCAN": 0.21, "RPBE": 0.13, "PBEsol": 0.3}, "initial-state_part_in_r²SCAN_eV": 2.21, "final-state_part_in_r²SCAN_eV": -2.0}], "in_r²SCAN": {"bader_charge_without_and_with_the_hole_e": [2.43, 2.81], "species'_gain_of_bader_electrons_with_the_hole": 0.72, "correction_for_the_hole's_images_already_included_eV": -0.02}}, {"line": "N 1s", "atom": "N2", "which_is": "N in Al(NMe2)3, bonded to 2 C and Al", "atoms_like_it_with_itself": 3, "bond_lengths_ang": {"C": [1.38, 1.46], "Al": [1.85]}, "height_over_the_clean_face's_outermost_heavy_atom_ang": 2.3, "binding_energy_eV": {"r²SCAN": 397.69, "RPBE": 397.75, "PBEsol": 397.89}, "shifts": [{"from": "free Al(NMe2)3's N bonded to 2 C and Al", "eV": {"r²SCAN": -0.03, "RPBE": -0.16, "PBEsol": 0.03}, "initial-state_part_in_r²SCAN_eV": 2.45, "final-state_part_in_r²SCAN_eV": -2.48}], "in_r²SCAN": {"bader_charge_without_and_with_the_hole_e": [-1.45, -1.31], "species'_gain_of_bader_electrons_with_the_hole": 0.66, "correction_for_the_hole's_images_already_included_eV": -0.03}}, {"line": "C 1s", "atom": "C3", "which_is": "C in Al(NMe2)3, bonded to 3 H and N", "atoms_like_it_with_itself": 3, "bond_lengths_ang": {"H": [1.09, 1.1, 1.1], "N": [1.46]}, "height_over_the_clean_face's_outermost_heavy_atom_ang": 2.8, "binding_energy_eV": {"r²SCAN": 285.33, "RPBE": 285.39, "PBEsol": 285.36}, "shifts": [{"from": "free Al(NMe2)3's C bonded to 3 H and N", "eV": {"r²SCAN": 0.0, "RPBE": -0.1, "PBEsol": 0.05}, "initial-state_part_in_r²SCAN_eV": 1.85, "final-state_part_in_r²SCAN_eV": -1.85}], "in_r²SCAN": {"bader_charge_without_and_with_the_hole_e": [0.38, -0.74], "species'_gain_of_bader_electrons_with_the_hole": 0.61, "correction_for_the_hole's_images_already_included_eV": -0.09}}, {"line": "C 1s", "atom": "C4", "which_is": "C in Al(NMe2)3, bonded to 3 H and N", "atoms_like_it_with_itself": 3, "bond_lengths_ang": {"H": [1.09, 1.1, 1.23], "N": [1.38]}, "height_over_the_clean_face's_outermost_heavy_atom_ang": 1.7, "binding_energy_eV": {"r²SCAN": 284.71, "RPBE": 284.71, "PBEsol": 284.73}, "shifts": [{"from": "free Al(NMe2)3's C bonded to 3 H and N", "eV": {"r²SCAN": -0.62, "RPBE": -0.79, "PBEsol": -0.57}, "initial-state_part_in_r²SCAN_eV": 2.58, "final-state_part_in_r²SCAN_eV": -3.2}], "in_r²SCAN": {"bader_charge_without_and_with_the_hole_e": [0.43, -0.69], "species'_gain_of_bader_electrons_with_the_hole": 0.67, "correction_for_the_hole's_images_already_included_eV": -0.01}}, {"line": "O 1s", "atom": "O5", "which_is": "surface O bonded to 3 Ir, and to Al of the species", "atoms_like_it_with_itself": 1, "bond_lengths_ang": {"Ir": [2.12, 2.12, 2.12], "species Al": [1.79]}, "height_over_the_clean_face's_outermost_heavy_atom_ang": 0.1, "binding_energy_eV": {"r²SCAN": 530.69, "RPBE": 530.78, "PBEsol": 531.02}, "in_r²SCAN": {"bader_charge_without_and_with_the_hole_e": [-1.17, -0.81], "correction_for_the_hole's_images_already_included_eV": 0.0}}, {"line": "Ir 4f7/2", "atom": "Ir6", "which_is": "surface Ir bonded to H and 9 Ir", "atoms_like_it_with_itself": 3, "bond_lengths_ang": {"H": [1.83], "Ir": "2.70 to 2.73"}, "height_over_the_clean_face's_outermost_heavy_atom_ang": -1.2, "binding_energy_eV": {"r²SCAN": 60.34, "RPBE": 60.34, "PBEsol": 60.35}, "shifts": [{"from": "the substrate's own line", "eV": {"r²SCAN": -0.47, "RPBE": -0.47, "PBEsol": -0.45}, "initial-state_part_in_r²SCAN_eV": -0.53, "final-state_part_in_r²SCAN_eV": 0.06}], "in_r²SCAN": {"bader_charge_without_and_with_the_hole_e": [-0.04, -0.2], "correction_for_the_hole's_images_already_included_eV": 0.0}}], "agreement_of_the_functionals": {"shifts_whose_sign_they_agree_on": 3, "shifts_whose_sign_they_disagree_on": 0, "other_shifts_within_0.1_eV_of_zero_in_one_or_more": 2, "their_mean_span": "0.15 eV, or 56% of the shifts' mean size"}, "clean_face's_top_atoms'_binding_energies_in_r²SCAN_eV": ["O bonded to 3 Ir, 0.0 Å deep: 530.22", "Ir bonded to O and 9 Ir, 1.2 Å deep: 60.71", "Ir bonded to 9 Ir, 1.3 Å deep: 60.08", "Ir bonded to 12 Ir, 3.4 Å deep: 60.88"], "structure": {"about": "In Å, with z along the outward normal. The atoms with lines are numbered, and the rest of the species and the slab's nearest atoms follow.", "cell_ang": [[10.844, 0.0, 0.0], [-5.422, 9.391, 0.0], [0.0, 0.0, 22.0]], "atoms": ["Al1 0.00 0.00 0.00", "N2 0.42 1.75 0.44", "C3 1.75 2.13 0.88", "C4 -0.29 2.78 -0.15", "O5 0.00 0.00 -1.79", "Ir6 2.70 -1.56 -3.11", "C -2.27 -1.64 -0.15", "N -1.73 -0.51 0.44", "C -2.72 0.45 0.88", "H -2.67 -1.41 -1.29", "H -1.57 -2.46 -0.31", "H -3.21 -1.99 0.29", "H -2.25 1.25 1.46", "H -3.48 -0.03 1.51", "H -3.25 0.91 0.02", "H 0.11 3.02 -1.29", "H -0.12 3.77 0.29", "H -1.35 2.59 -0.31", "H 1.71 3.02 1.52", "H 2.20 1.32 1.46", "H 2.41 2.36 0.03", "C 2.56 -1.14 -0.15", "N 1.31 -1.24 0.44", "C 0.97 -2.58 0.88", "H 2.92 -0.13 -0.30", "H 2.55 -1.60 -1.29", "H 3.33 -1.79 0.29", "H 0.04 -2.57 1.46", "H 1.76 -3.00 1.51", "H 0.83 -3.26 0.02", "Ir -2.70 -1.56 -3.11", "Ir 0.01 3.12 -3.11", "Ir -1.41 0.82 -3.14", "Ir 0.00 -1.64 -3.14", "Ir 1.42 0.82 -3.14", "Ir 2.72 -3.13 -5.32", "Ir 1.36 -0.79 -5.34", "Ir 4.06 -0.79 -5.32", "Ir 1.31 -3.91 -3.08", "Ir 4.11 -3.89 -3.08", "Ir 5.42 -1.62 -3.08", "Ir 4.04 0.81 -3.09", "O -2.71 4.69 -1.83", "O -2.71 -4.69 -1.83", "O 5.42 0.00 -1.83", "Ir -2.72 3.08 -3.09", "Ir -1.31 -3.91 -3.09", "Ir -4.04 0.82 -3.08", "Ir 2.73 3.09 -3.08", "Ir 6.73 -3.88 -3.08"]}, "run_times": ["the ground state of a slab in VASP, in PBEsol and then RPBE and then r²SCAN (96 atoms): 4,048 s on 16 vCPUs (AMD EPYC).", "a core hole of a slab in VASP, in PBEsol and then RPBE and then r²SCAN, 6 runs (96 atoms): 1,799 to 3,839 s each on 16 vCPUs (AMD EPYC, Intel Xeon)."]}